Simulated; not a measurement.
{"formula": "Ge3N4", "space_group": "P6_3/m", "property": "the formation energy and the cohesive energy", "method": {"name": "the RPA on formation and cohesion, starting from the crystal as relaxed in r²SCAN", "program": "VASP 6.6.1", "as_run": ["VASP calculated the energy by the RPA, with exact exchange, on r²SCAN's orbitals, for the structure that r²SCAN relaxed, and moved no atom."], "by_quantity": ["formation energy, cohesive energy: RPA"], "in_general": "Exact exchange plus correlation in the random-phase approximation (RPA), on r²SCAN's orbitals, for the relaxed crystal, its elements and most free atoms, without vibrations. It takes metals and magnets. In our tests it missed 41 measured formation enthalpies by 0.05 eV per atom on average, and r²SCAN by 0.07. Twelve light insulators' cohesive energies were 0.1 to 0.4 eV per atom below the measurements in Goldzak et al. (2022). VASP gives the exchange and correlation energies. In a second check, our DFT code repeats them for the crystal and most elements, but no free atom. Our own scripts combine and extrapolate runs with several cutoffs, k-meshes, boxes and frozen cores.", "caveats": ["The error is judged from the changes with the k-mesh and from tests against a second program. The cohesive energy's error also has an allowance for the free atoms, which is largest, and partly a guess, for an open d shell. Both errors leave out the RPA's own error.", "The RPA's orbitals, r²SCAN's and not PBEsol's, were chosen here partly because they matched measured energies and volumes slightly better, in tests that may have included this crystal."]}, "notes": ["VASP calculated the energy by the RPA, with exact exchange, on r²SCAN's orbitals, for the structure that r²SCAN relaxed, and moved no atom.", "The exact exchange has a correction for the frozen outer core of Ge, from separate runs with and without those shells in the valence.", "The error is judged from the changes with the k-mesh and from tests against a second program. The cohesive energy's error also has an allowance for the free atoms, which is largest, and partly a guess, for an open d shell. Both errors leave out the RPA's own error. Between two forms of one formula the elements cancel, which usually leaves an error of 0.01 to 0.025 eV per atom. The calculations went as far as 28 k-points for Ge₃N₄, with reduced cutoffs on the finest mesh."], "structure": {"cell": {"a": 8.044, "c": 3.08}, "sites": [["Ge", "6h", 0.1714, 0.4063, 0.25], ["N", "2c", "1/3", "2/3", 0.25], ["N", "6h", 0.3306, 0.3028, 0.25]], "relaxed_in": "r²SCAN", "starting_structure": "a calculated one from the Materials Project"}, "values": {"formation_energy_by_the_RPA_in_eV_per_atom": -0.13, "cohesive_energy_by_the_RPA_in_eV_per_atom": 4.52}, "notes_on_the_results": {"notes": ["Formation energy by the RPA: −0.13 ± 0.03 eV per atom, from Ge (space group Fd-3m) and N₂ molecules, whose energies were found beforehand. Solid Ge is as r²SCAN+rVV10 relaxed it.", "r²SCAN itself gives a formation energy of −0.164 eV per atom.", "Cohesive energy by the RPA: 4.52 ± 0.06 eV per atom, from free atoms, without zero-point motion. For comparison, it gives 3.87 for Ge and 4.77 for N₂ molecules, in eV per atom.", "r²SCAN itself gives a cohesive energy of 4.56 eV per atom. On the same structure as the RPA, exact exchange alone gives 2.3 eV per atom."], "on_the_method": {"uncertainty_of_the_calculation": {"formation energy": "0.03 eV per atom", "cohesive energy": "0.06 eV per atom"}}}, "run_times": {"this_calculation": ["Choice of k-meshes: 1 s on 4 vCPUs (AMD EPYC).", "VASP, r²SCAN ground state, 4 runs (14 atoms): from 38 s (4 k-points) to 4.2 min (432 k-points) on 16 vCPUs, summing to 7.1 min.", "VASP, RPA@r²SCAN total energy with its ground state (14 atoms, 4 k-points, 540 eV cutoff, all bands, 360 eV response cutoff): 46 min on 32 vCPUs (AMD EPYC).", "VASP, EXX@r²SCAN energy with its ground state, 2 runs (14 atoms, 16 k-points): 96 s to 2.1 min each on 16 vCPUs.", "VASP, RPA@r²SCAN total energy at reduced cutoffs with its ground state (14 atoms, 4 k-points, 400 eV cutoff, bands to 220 eV, 150 eV response cutoff): 1.9 min on 16 vCPUs (Intel Xeon).", "VASP, RPA@r²SCAN total energy at reduced cutoffs with its ground state, 2 runs (14 atoms, 400 eV cutoff, bands to 220 eV, 150 eV response cutoff): 10 min (16 k-points) and 22 min (28 k-points) on 32 vCPUs (AMD EPYC).", "Together these used 45 vCPU-hours."]}}